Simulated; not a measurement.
{"formula": "Na2LiCeI6", "space_group": "R3", "property": "band gap", "method": {"name": "HSE06, without phonons or spin–orbit coupling", "program": "dft", "known_error": "We have no test on such magnets, and in our tests on 44 magnetic insulators of 3d metals HSE06 missed the measured gap by 0.7 eV on average."}, "notes": ["The least direct gap is taken within one spin.", "Spin–orbit coupling, which is left out, may narrow this gap.", "In our tests on 207 iodides, it took 0.2 eV off the gap in the median, and up to 0.5.", "Coordinates of k are in the reciprocal axes of the conventional cell.", "The remaining notes are on the crystal's structure and ground state.", "r²SCAN+U can choose the wrong magnetic order, or give one to a crystal that really has none."], "caution": "The crystal's structure or ground state is in some doubt; see the notes after the results.", "structure": {"cell": {"a": 7.891, "c": 21.553}, "sites": [["Na", "3a", 0, 0, 0], ["Na", "3a", 0, 0, 0.4969], ["Li", "3a", 0, 0, 0.1933], ["Ce", "3a", 0, 0, 0.6866], ["I", "9b", 0.0256, 0.6858, 0.2629], ["I", "9b", 0.0336, 0.3484, 0.7664]], "relaxed_in": "r²SCAN+U (U = 1 eV on Ce)", "starting_structure": "a calculated one from the Alexandria database"}, "values": {"band_gap_eV": 4.17, "gap_type": "between opposite spins", "valence_top_at": "Γ", "conduction_bottom_at": "zone-boundary point k = (0.5, 0, 0.5)", "least_direct_gap_eV": 4.23, "least_direct_gap_at": "Γ", "band_gap_with_spin_orbit_eV": null, "sizes_of_the_largest_moments_within_atomic_spheres_μB": {"Ce": 1.01}}, "ground_state": {"method": "r²SCAN+U", "program": "dft", "energy_above_hull_meV_per_atom": 24, "band_gap_eV": 2.1, "band_gap_with_spin_orbit_eV": 2.03, "magnetic_order": "ferromagnetic", "kind_of_order_is_decided_in_this_method": false}, "notes_on_the_results": {"notes": ["The valence top is in the minority spin, and the conduction bottom in the other.", "HSE06 with spin–orbit coupling isn't set up here for magnets. The change that the coupling makes in r²SCAN+U would leave a gap of 4.10 eV, but what it does to this partly filled shell there needn't hold in HSE06.", "The remaining notes are on the crystal's structure and ground state.", "The competing phase LiI in space group P6_3mc has its ions in tetrahedra, and isn't the usual form, which is rock salt.", "The magnetic order is undecided, since the lowest states are too close to rank with confidence. The spins lie 7.9 Å or more apart and hardly couple, so they would be paramagnetic at all but the lowest temperatures.", "A run with spin–orbit coupling can settle in several states, so it was started both afresh and from the saved density of a run without the coupling. The start from the density gives the values with the coupling, since it ended 345 meV per Ce atom below the fresh start, which had a gap of 0.95 eV. These starts can't rule out a still lower state. Each run that read the density was on the DFT code, and its time includes a repeat of the run that saved it."]}, "run_times": {"this_property": ["HSE06 single point with band energies (10 atoms, 25 k-points, bands at 5 k-points, spin-polarised): 5.3 min on 16 vCPUs (Intel Xeon)."]}}